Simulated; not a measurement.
{"material": "bilayer NiGa₂S₄", "family": "van der Waals bilayers", "design": {"layer": "NiGa2S4"}, "joint": "bilayer NiGa₂S₄", "method": "Two layers in vacuum, at 0 K, with their atoms and lattice relaxed in r²SCAN+rVV10 (PAW, 500 eV, and 700 eV for the lattice). They are also pressed up to 1.2 Å closer and relaxed again, and the lower minimum is kept. Stiffnesses are those between the layers' centres of mass, with each plane of atoms free to move as a whole, and that for shear is the mean of two directions. The parted layers keep the joint's lattice. Where a crystal has two unlike gaps that alternate, only one is calculated. Band gaps are found on a k-mesh, where any spin–orbit shift is r²SCAN's, and any shift to HSE06 is interpolated from a mesh that may be coarser. Energies and forces have no spin–orbit coupling or dipole correction. No other stacking, magnetic order or charge-density wave is sought.", "check_against_measurements": {"summary": "Against the shear modes of few-layer graphene, hBN and 18 stacks of chalcogenides, measured by Raman scattering or pump and probe, the mean shear stiffness was 38% off in a change between two of them, and it met the check's bar only without Bi₂Te₃ (Zhao et al., 2014), which had been set aside beforehand. It was too low in every case, and by 26 to 62% in the tellurides, among them MnBi₂Te₄ (Bartram et al., 2022), the only magnet or ternary, and one crystal's softer direction was threefold off (Froehlicher et al., 2017). Against breathing modes the normal stiffness was too low in 17 of 20 crystals, and most of its error is from Bi₂Te₃ and MnBi₂Te₄, whose measurements others contradict. The gap was 0.15 Å wider on average than 26 bulk crystals' (Crystallography Open Database), or 0.08 Å without the four whose outermost atoms are pnictogens. The work of separation missed its bar, and at 0.19 J/m² off in a change did no better than predicting none.", "properties": {"shear stiffness": {"bar": "met", "least_change_taken_as_resolved": "40%"}, "normal stiffness": {"bar": "missed, with an error in a change of 76% on all 20 crystals, against a bar of 28%, and 104% for predicting no change", "least_change_taken_as_resolved": "80%"}, "gap between the layers": {"bar": "missed, with an error in a change of 0.33 Å, against a bar of 0.15, and 0.64 for predicting no change", "least_change_taken_as_resolved": "0.35 Å"}}, "failed": {"work of separation": "an error in a change of 0.19 J/m², against a bar of 0.10 and 0.19 for predicting no change"}}, "start": "The layers began as they lie in a library's structure of the crystal, which a learned potential had relaxed. Their gap began at 3.66 Å. Once relaxed, they were pressed 1.2 Å closer and relaxed again, which led to the same energy, within 0.002 J/m².", "spins": "The spins began parallel. The cell's moment is 4.00 μB.", "k_mesh": [17, 17], "values": {"normal_stiffness_GPa_per_nm": 47.2, "breathing_mode_per_cm": 23.5, "breathing_mode_share_of_rigid_motion": 1.0, "shear_stiffness_GPa_per_nm": 12.8, "shear_modes_per_cm": [12.2, 12.2], "gap_between_outermost_nuclei_angstrom": 3.196, "nearest_atoms": "S–S", "nearest_distance_angstrom": 3.82, "work_of_separation_J_per_m2": 0.264, "rigid_pull_angstrom_and_J_per_m2": [[-0.358, 0.0504], [-0.178, 0.0102], [0.002, 0.0], [0.182, 0.0072], [0.362, 0.0237], [0.542, 0.0444], [0.722, 0.0661], [0.902, 0.0872], [1.082, 0.1066]], "one_layer_as_it_lies_in_the_joint": {"method": "HSE06 without spin–orbit coupling", "band_gap_eV": 2.26}, "bilayer": {"method": "HSE06 without spin–orbit coupling", "band_gap_eV": 2.18}}, "structure_before_relaxing": {"lattice_angstrom": [[3.6489, 0.0, 0.0], [-1.8245, 3.1601, 0.0], [0.0, 0.0, 37.8]], "symbols": ["Ga", "S", "S", "Ni", "S", "Ga", "S", "Ga", "S", "S", "Ni", "S", "Ga", "S"], "positions_angstrom": [[1.824, 1.053, 9.249], [0.0, 2.107, 8.202], [1.824, 1.053, 11.474], [0.0, 0.0, 12.637], [0.0, 2.107, 13.799], [0.0, 2.107, 16.024], [1.824, 1.053, 17.071], [1.824, 1.053, 21.776], [0.0, 2.107, 20.729], [1.824, 1.053, 24.001], [0.0, 0.0, 25.163], [0.0, 2.107, 26.326], [0.0, 2.107, 28.551], [1.824, 1.053, 29.598]], "layer": [0, 0, 0, 0, 0, 0, 0, 1, 1, 1, 1, 1, 1, 1]}, "structure": {"lattice_angstrom": [[3.6129, 0.0, 0.0], [-1.8064, 3.1288, 0.0], [0.0, 0.0, 37.8]], "symbols": ["Ga", "S", "S", "Ni", "S", "Ga", "S", "Ga", "S", "S", "Ni", "S", "Ga", "S"], "positions_angstrom": [[1.806, 1.043, 9.5], [0.0, 2.086, 8.471], [1.806, 1.043, 11.693], [0.0, 0.0, 12.887], [0.0, 2.086, 14.081], [0.0, 2.086, 16.274], [1.806, 1.043, 17.301], [1.806, 1.043, 21.524], [0.0, 2.086, 20.497], [1.806, 1.043, 23.717], [0.0, 0.0, 24.911], [0.0, 2.086, 26.105], [0.0, 2.086, 28.298], [1.806, 1.043, 29.327]], "layer": [0, 0, 0, 0, 0, 0, 0, 1, 1, 1, 1, 1, 1, 1]}, "run_times": ["r²SCAN+rVV10 relaxation of the lattice in the DFT code, 2 runs (14 atoms): 160 to 261 s each on 16 vCPUs (AMD EPYC, Intel Xeon).", "r²SCAN+rVV10 relaxation, 3 runs (7 to 14 atoms): 22 to 32 s each on 16 vCPUs (AMD EPYC).", "r²SCAN+rVV10 single points, 90 runs (14 atoms): 11 to 246 s each on 16 vCPUs (AMD EPYC, Intel Xeon).", "r²SCAN+rVV10 band edges, 4 runs (7 to 14 atoms): 9 to 28 s each on 16 vCPUs (AMD EPYC, Intel Xeon).", "HSE06 band edges, 2 runs (7 to 14 atoms): 581 to 600 s each on 16 vCPUs (Intel Xeon)."]}